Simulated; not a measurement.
{"formula": "Ca4TiN4", "space_group": "P-1", "property": "surface energy and band edges", "of": {"face": "(0 0 1)", "termination": "Ca, with CaN at 0.30 Å beneath it as cut"}, "method": {"name": "r²SCAN on a slab, with HSE06 for the band edges that are marked so", "program": "dft", "known_error": "In our tests on ten faces, ionisation energies were on average 0.4 eV off in HSE06 and 0.8 in r²SCAN, and up to 1.1 and 1.7 too low (MgO), and seven faces' affinities 0.3 and 0.4 eV off on average, and up to 0.9 and 1.2; the surface energy is untested."}, "notes": ["The band edges are the crystal's own, and leave out the face's states in the gap.", "The cut breaks 24.1 Ca–N (2.40 to 2.57 Å) bonds per nm², for the two new faces together.", "The slab is bare and stoichiometric. A learned potential (PET-OMat) chose its cut and starting positions, from which r²SCAN relaxed it, with its middle held. A reconstruction may have been missed.", "The remaining notes are on the crystal's structure and ground state.", "The gap in r²SCAN is typically 20 to 30% too narrow, by our tests."], "caution": "Some of these results are doubtful; see the notes after them.", "structure": {"cell": {"a": 5.972, "b": 6.009, "c": 8.957, "alpha": 71.69, "beta": 79.55, "gamma": 67.97}, "sites": [["Ca", "2i", 0.2287, 0.4204, 0.3231], ["Ca", "2i", 0.2358, 0.9543, 0.1063], ["Ca", "2i", 0.2611, 0.7703, 0.5189], ["Ca", "2i", 0.2706, 0.5191, 0.9274], ["Ti", "2i", 0.284, 0.1523, 0.7435], ["N", "2i", 0.0294, 0.2916, 0.8898], ["N", "2i", 0.1186, 0.1674, 0.5718], ["N", "2i", 0.482, 0.3649, 0.696], ["N", "2i", 0.487, 0.824, 0.8639]], "relaxed_in": "r²SCAN", "starting_structure": "a measured one from the Crystallography Open Database", "slab": {"atoms": 54, "thickness_A": 25.4, "surface_cell": {"a": 5.97, "b": 6.01, "gamma": 68.0}}}, "values": {"surface_energy_J_per_m2": 1.47, "ionisation_energy_eV": 2.29, "electron_affinity_eV": 0.36, "ionisation_energy_hse06_eV": 2.57, "electron_affinity_hse06_eV": 0.09, "gap_at_face_eV": 0.91, "filled_surface_states_above_valence_top_eV": 0.11, "empty_surface_states_below_conduction_bottom_eV": 0.92, "tensile_surface_stress_averaged_over_directions_N_per_m": -0.3, "outer_atoms_move_out_from_slab_middle_A": {"Ca": -0.05}}, "ground_state": {"method": "r²SCAN", "program": "dft", "energy_above_hull_meV_per_atom": 0, "magnetic_order": "none"}, "notes_on_the_results": {"notes": ["Relaxing moves Ca atoms by up to 1.5 Å, so the values are of a face that has rearranged, and may no longer end as it was cut.", "The lowest of the face's empty states lies only 1.28 eV under the vacuum level, and so may reach well outside the face."]}, "run_times": {"this_property": ["The learned potential PET-OMat, first guess at the structure, which DFT may not use (18 atoms): 11 s on 4 vCPUs (AMD EPYC).", "The learned potential PET-OMat, screening and relaxations of candidate slabs, 3 runs (at most 128 atoms): from 1.8 min (1 face) to 9.7 min (19 faces) on 16 vCPUs (AMD EPYC), summing to 16 min.", "r²SCAN relaxation in a fixed cell (54 atoms, 6 k-points, cell with vacuum, 6 steps): 1.7 min on 4 vCPUs (Intel Xeon 6975P-C).", "r²SCAN relaxation in a fixed cell, 5 runs (cell with vacuum): from 21 s (36 atoms, 9 k-points, 6 steps) to 2.8 min (180 atoms, 6 k-points, 6 steps) on 16 vCPUs, summing to 6.8 min.", "r²SCAN single point, 2 runs: 29 s (18 atoms, 120 k-points) and 2.1 min (54 atoms, 15 k-points, cell with vacuum) on 4 vCPUs (Intel Xeon).", "r²SCAN single point, 9 runs: from 7 s (36 atoms, 9 k-points, cell with vacuum) to 6.3 min (180 atoms, 6 k-points, cell with vacuum) on 16 vCPUs, summing to 12 min.", "r²SCAN single point with band energies, 3 runs (cell with vacuum): from 65 s (54 atoms, 25 k-points, bands at 29 k-points) to 3.9 min (180 atoms, 6 k-points, bands at 14 k-points) on 16 vCPUs, summing to 6.2 min.", "r²SCAN single point with band energies, 2 runs (18 atoms, bands at 1 k-point): 8 s (30 k-points) and 9 s (32 k-points) on 4 vCPUs (AMD EPYC).", "HSE06 single point (18 atoms, 32 k-points): 22 s on 16 vCPUs (AMD EPYC).", "HSE06 single point, 2 runs (cell with vacuum): 37 s (36 atoms, 9 k-points) and 2.3 min (54 atoms, 6 k-points) on 16 vCPUs.", "Together these used 12 vCPU-hours.", "These runs were for 3 cuts of its faces together."]}}